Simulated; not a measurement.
{"formula": "ZnCr2O4", "space_group": "Fd-3m", "property": "the paramagnet's gap, local moments and mass enhancement, from its d electrons' repulsion", "method": {"name": "DFT+DMFT, starting from the crystal as relaxed in r²SCAN+U (U = 1 eV on Cr)", "program": "w2dynamics 1.1.5; Quantum ESPRESSO 7.5; TRIQS 4.0.2", "settings": {"double_counting": "following", "bands": "pbesol", "kelvin": 600, "anion_u": true}, "run_in": "PBEsol+DMFT at 600 K", "by_quantity": ["band gap: PBEsol+DMFT at 600 K, paramagnetic"], "in_general": "Dynamical mean-field theory solves open d shells' density–density repulsion by quantum Monte Carlo, without magnetic order, spin–orbit coupling or correlations between atoms. It starts from DFT, with a fixed U lowering anions' p levels. U is from linear response (±0.5 eV), and J 70% of the atom's. Gaps are mostly within 1 eV of measurement (Fe₂O₃'s is nearly doubled), γ within about threefold. Some Mott insulators stay metallic. This calculation starts from PBEsol's bands. In our tests its gaps on r²SCAN's and PBEsol's bands differed by up to about 0.8 eV, either way. On r²SCAN's its γ was lower in 9 of 10 metals, typically by 15%, and so further below measurement in 8. On r²SCAN's bands over a third of the high-spin oxides of Mn, Fe and Co didn't settle, and so got no values. On PBEsol's, the fluoride MnF₂'s gap is 2 to 4 eV too narrow. Quantum ESPRESSO gives the bands and U. TRIQS gives the orbitals and lattice sums, and w2dynamics the Monte Carlo, which TRIQS repeats. Our own scripts run the loop, fit the self-energy, and derive gaps, masses and γ.", "caveats": ["A broad band may give none, though it holds many states. The gap is found from a self-energy that is continued from imaginary frequencies, so gaps that differ by under about 0.4 eV may differ only by noise.", "Hund's coupling, the double counting and the use of a U on anions were chosen here to suit measured gaps, masses and heat capacities, perhaps including this crystal's."]}, "notes": ["DFT+DMFT of the paramagnet at 600 K, by w2dynamics and TRIQS on Quantum ESPRESSO's PBEsol bands without spin. The p levels are lowered by a fixed U, from linear response in other compounds: 8 eV on O. The d shells have U from linear response and J at 70% of the free atom's: 5.6 and 0.70 eV for Cr."], "values": {"paramagnet's_state_by_DMFT_(insulator_semimetal_bad_metal_damped_metal_or_Fermi_liquid)": "insulator", "paramagnet's_gap_by_DMFT_in_eV": 3.0, "magnetic_ions'_share_of_the_states_at_the_poorer_edge_of_the_gap_by_DMFT_taken_as_0_if_there_is_no_gap_or_a_wide_band_sets_it_in_%": 79, "mass_enhancement_by_DMFT": null, "electronic_heat_capacity_coefficient_γ_by_DMFT_per_formula_unit_in_mJ/(mol_K²)": null, "paramagnet's_largest_lasting_local_moment_along_one_axis_by_DMFT_in_μB": 2.9, "largest_instantaneous_local_moment_along_one_axis_by_DMFT_in_μB": 3.05}, "structure": {"origin_choice": 2, "cell": {"a": 8.33}, "sites": [["Zn", "8a", 0.125, 0.125, 0.125], ["Cr", "16d", 0.5, 0.5, 0.5], ["O", "32e", 0.2611, 0.2611, 0.2611]], "relaxed_in": "r²SCAN+U (U = 1 eV on Cr)", "starting_structure": "a measured one from the Crystallography Open Database"}, "notes_on_the_results": {"notes": ["The paramagnet is an insulator, with a gap of 3.0 eV, where the bands have none. In their nearest 0.5 eV, the main bodies of states are 79% Cr d on the filled side and 85% Cr d on the empty one.", "Cr's d shell holds 3.88 electrons with its share of the bonds (4.12 in the bands), and that number fluctuates by ±0.76. Electrons in each orbital, lowest level first: t₂g 1.05; t₂g 1.05 × 2; eg 0.36 × 2.", "Cr's moment is 3.05 μB at any instant, as a root mean square along one axis, and 2.92 μB of that lasts rather than being screened. Its d states peak at about −1.8, +2.1 and +2.8 eV from the middle of the gap. Peaks that lie over 1 eV away are rough, and may merge. A broad band may give none, though it holds many states. The gap is found from a self-energy that is continued from imaginary frequencies, so gaps that differ by under about 0.4 eV may differ only by noise."]}, "run_times": {"this_calculation": ["Quantum ESPRESSO, DFPT@PBEsol linear-response Hubbard U with its ground state (14 atoms, 1 perturbed atom, coarse k- and q-meshes): 7.0 min on 16 vCPUs (AMD EPYC)."]}}